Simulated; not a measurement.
{"formula": "NiPtCu", "space_group": "I4mm", "property": "orbital make-up of the electronic states", "method": {"name": "r²SCAN, with Löwdin's projections of the states", "program": "our DFT code", "known_error": "In our tests on 61 crystals, our DFT code and VASP agreed within 0.05 eV on a centre and 1 point on a share nine times in ten, but another choice of orbitals often changes a share by 10 to 60% of itself, and typically moves a centre by 0.1 eV, or by 0.3 for an early metal's d and 0.7 for a metal's p."}, "notes": ["Our DFT code projects the states on free atoms' orbitals, made orthogonal by Löwdin's method, and our own script averages over energy, so counts and shares are approximate.", "A shell's centre is the mean energy of the middle 80% of its filled states, over all its element's atoms, and its marks are the means around their 10% and 90% points. Its count includes its share of the bonds, so a formally empty shell has one too.", "Energies are from the Fermi level, and states are counted down to −12 eV. A shell may have gaps between its marks, so its centre is a mean and needn't be a level. Weight in a distant band can pull a mark far out, and the centre too.", "Densities of states are of both spins, and are converged to about 5%, except beside narrow peaks and in dips. Those at the Fermi level are averaged over about 0.1 eV, so beside a steep edge they take in its tail.", "The rest of the states lies in shells that aren't named, such as most elements' outer s, or in no orbital, as between the atoms. Most metals' empty p shells aren't projected on, so their neighbours' counts and shares take in part of that weight.", "These states are calculated without spin–orbit coupling, which would split Pt 5d.", "The remaining notes are on the crystal's structure and ground state.", "r²SCAN can give a metal moments that are too large, or that the real one lacks, and can choose the wrong order."], "caution": "The crystal's structure or ground state is in some doubt; see the notes after the results.", "values": {"filled_shells": {"Ni 3d": {"electrons_per_atom": 8.8, "centre_eV": -1.89, "lower_mark_eV": -4.0, "upper_mark_eV": -0.5}, "Pt 5d": {"electrons_per_atom": 9.1, "centre_eV": -3.6, "lower_mark_eV": -6.0, "upper_mark_eV": -0.9}, "Cu 3d": {"electrons_per_atom": 9.7, "centre_eV": -2.71, "lower_mark_eV": -4.3, "upper_mark_eV": -1.3}}, "states_at_the_fermi_level_per_eV_per_atom": 0.93, "mean_states_per_eV_per_atom_in_ranges_from_the_fermi_level": {"−1.5 to 0 eV": 1.62, "−0.3 to 0 eV": 1.08, "0 to 0.3 eV": 0.98, "0 to 1.5 eV": 0.45}, "shares_at_the_fermi_level_percent": {"Ni 3d": 58, "Pt 5d": 23, "Cu 3d": 9, "the rest": 10}, "states_at_the_fermi_level_per_eV_per_atom_of_its_element": {"Ni 3d": 1.62, "Pt 5d": 0.65, "Cu 3d": 0.24}}, "structure": {"cell": {"a": 2.7, "c": 10.342}, "sites": [["Ni", "2a", 0, 0, 0], ["Pt", "2a", 0, 0, 0.3311], ["Cu", "2a", 0, 0, 0.6541]], "relaxed_in": "r²SCAN", "starting_structure": "a calculated one from the Alexandria database"}, "ground_state": {"method": "r²SCAN", "program": "our DFT code", "energy_above_hull_meV_per_atom": 87, "magnetic_order": "ferromagnetic", "kind_of_order_is_decided_in_this_method": false}, "notes_on_the_results": {"notes": ["Within 1.5 eV of the Fermi level the density of states, per eV and atom and averaged over about 0.1 eV, is highest (2.46) at the lower end of that range. Within 1.5 eV of the Fermi level it is lowest (0.23) at the upper end of that range.", "The remaining notes are on the crystal's structure and ground state.", "The magnetic order is undecided, since the lowest states are too close to rank with confidence."]}, "run_times": {"this_property": ["Our DFT code, r²SCAN single point with density of states (3 atoms, 14×14×14 k-mesh, 25×25×25 k-mesh for the density of states, spin-polarised): 66 s on 16 vCPUs (Intel Xeon)."]}}